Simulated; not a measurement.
{"formula": "Zn2TeSe", "space_group": "Cm", "property": "lattice thermal conductivity", "of": {"temperature_K": 300}, "method": {"name": "the phonons' Boltzmann equation with three-phonon, four-phonon and isotope scattering, and wave-like tunnelling between branches, on forces from r²SCAN+rVV10", "program": "The DFT code, phono3py 4.13 and FourPhonon 1.3, with our own scripts for the force constants", "known_error": "In our test of r²SCAN near 300 K on 44 crystals that are bonded in three dimensions, it lay typically 13% above single crystals' measured values and 50% above polycrystals', and one in ten was off by a factor of 2."}, "notes": ["Te and Se are ordered here on sites with like surroundings, over which a real sample may mix them at random. The conductivity is the ordered model's. Scattering by disorder is left out, so the disordered alloy's may be several times lower, above all where it mixes unlike masses.", "The conductivity is a mean over directions, for the perfect lattice as it is at 0 K, whether or not that survives to this temperature.", "The force constants were fitted to the forces in 178 randomly displaced supercells, with Born charges found by perturbation theory with r²SCAN.", "The strongest bonds set the cubic forces' share, which says little of a loosely held atom.", "The carriers' medians are weighted by the heat that each mode carries, and that of the free path needn't be the product of the other two. These medians follow whichever modes still carry the heat, so more scattering can raise them.", "Branches are counted from the lowest at each wavevector.", "The phonons' mesh has 1,350 wavevectors, and a listed mode's share of the heat is that of all its equivalent wavevectors together. The modes nearest Γ also stand for the longer waves that the mesh misses, so their shares, and those of the lowest frequencies, depend on the mesh. The four-phonon rates are sampled at random, so the lifetime and share of a mode that is scattered mostly that way can be far off.", "Tunnelling between branches is in the conductivity, and is left out of the shares of the heat and of the medians.", "The grains' walls are taken to scatter every phonon. The values by axis within one grain have the bulk crystal's tunnelling.", "An element's sites are numbered in the order in which the structure lists them.", "Wavevectors q are in the reciprocal axes of the conventional cell.", "The values leave out spin–orbit coupling.", "The remaining notes are on the crystal's structure and ground state.", "The gap in r²SCAN+rVV10 is typically 20 to 30% too narrow, by our tests.", "With spin–orbit coupling a gap in r²SCAN+rVV10 is usually too narrow, so it needn't be nearer the real one than the gap without."], "structure": {"cell": {"a": 13.736, "b": 4.154, "c": 7.17, "beta": 100.22}, "sites": [["Zn", "2a", 0, 0, 0], ["Zn", "2a", 0.2363, 0, 0.7482], ["Zn", "2a", 0.4827, 0, 0.4668], ["Zn", "2a", 0.7463, 0, 0.2215], ["Te", "2a", 0.4301, 0, 0.8009], ["Te", "2a", 0.6761, 0, 0.54], ["Se", "2a", 0.1819, 0, 0.0543], ["Se", "2a", 0.9276, 0, 0.2906]], "relaxed_in": "r²SCAN+rVV10", "starting_structure": "a calculated one from the Alexandria database"}, "values": {"conductivity_W_per_m_K": 11, "conductivity_by_axis_W_per_m_K": {"a": 10, "b": 11, "c": 11}, "isotopically_pure_conductivity_W_per_m_K": 11, "conductivity_in_100_nm_grains_W_per_m_K": 5.2, "conductivity_by_axis_within_one_100_nm_grain_W_per_m_K": {"a": 4.7, "b": 5.8, "c": 5.1}, "frequency_below_which_heat_is_carried_in_100_nm_grains_cm-1": {"50%": 53, "90%": 104}, "percent_of_heat_by_the_lowest_three_branches_in_100_nm_grains": 53, "lattice_thermal_diffusivity_mm2_per_s": 6.8, "isochoric_heat_capacity_MJ_per_m3_K": 1.57, "heat_carriers": {"median_free_path_nm": 110, "median_speed_km_per_s": 2.1, "median_lifetime_ps": 52, "percent_of_heat_capacity_that_carries_half_the_heat": 1.3}, "frequency_below_which_heat_is_carried_cm-1": {"50%": 39, "90%": 88}, "percent_of_heat_by_frequency_cm-1": {"0 to 20": 15, "20 to 40": 35, "40 to 60": 26, "60 to 80": 11, "80 to 100": 7, "100 to 120": 3, "over 120": 3}, "percent_of_heat_by_branch": {"1": 28, "2": 24, "3": 21, "4": 4, "5": 3, "6": 3, "7 to 24": 18}, "modes_that_carry_the_most_heat": [{"branch": 3, "at": "q = (0, 0, 1/9)", "equivalent_wavevectors": 2, "frequency_cm-1": 22, "speed_km_per_s": 4.2, "lifetime_ps": 210, "percent_of_heat": 2.0}, {"branch": 3, "at": "q = (1/5, 1/15, 0)", "equivalent_wavevectors": 4, "frequency_cm-1": 30, "speed_km_per_s": 4.1, "lifetime_ps": 120, "percent_of_heat": 1.8}, {"branch": 3, "at": "q = (1/5, 0, 0)", "equivalent_wavevectors": 2, "frequency_cm-1": 22, "speed_km_per_s": 4.4, "lifetime_ps": 180, "percent_of_heat": 1.7}, {"branch": 3, "at": "q = (0, 1/15, 0)", "equivalent_wavevectors": 2, "frequency_cm-1": 23, "speed_km_per_s": 4.2, "lifetime_ps": 160, "percent_of_heat": 1.6}, {"branch": 1, "at": "q = (1/5, 1/15, 0)", "equivalent_wavevectors": 4, "frequency_cm-1": 15, "speed_km_per_s": 2.4, "lifetime_ps": 280, "percent_of_heat": 1.6}, {"branch": 3, "at": "q = (1/5, 1/15, −1/9)", "equivalent_wavevectors": 4, "frequency_cm-1": 33, "speed_km_per_s": 3.9, "lifetime_ps": 110, "percent_of_heat": 1.4}, {"branch": 3, "at": "q = (0, 1/15, 1/9)", "equivalent_wavevectors": 4, "frequency_cm-1": 33, "speed_km_per_s": 4.3, "lifetime_ps": 83, "percent_of_heat": 1.4}, {"branch": 2, "at": "q = (0, 0, 1/9)", "equivalent_wavevectors": 2, "frequency_cm-1": 13, "speed_km_per_s": 2.4, "lifetime_ps": 390, "percent_of_heat": 1.2}], "heat_capacity_weighted_anharmonic_linewidth_percent_of_frequency": 1.0, "cubic_forces_at_classical_thermal_displacements_percent_of_harmonic": 21, "four_phonon_percent_of_heat_carrying_phonons_scattering": 15, "tunnelling_percent_of_conductivity": 1}, "ground_state": {"method": "r²SCAN+rVV10", "program": "dft", "energy_above_hull_meV_per_atom": 18, "magnetic_order": "none"}, "notes_on_the_results": {"notes": ["The conductivity would be 20% higher without four-phonon scattering, and 1% lower in the relaxation-time approximation.", "Our own correction for the longest sound waves, which phono3py's mesh samples poorly, gives 11% of the conductivity.", "By the fitted force constants, the lowest optical mode at Γ is 45 cm⁻¹, moving the atoms mostly along b, with 49% of its kinetic energy on Te (30% on Te2 and 19% on Te1) and 41% on Zn (19% on Zn2 and 12% on Zn1); and the lowest mode of the waves that double the cell, at the zone-boundary point q = (1, 0, 0), is 37 cm⁻¹, moving the atoms mostly along b, with 52% of its kinetic energy on Te (48% on Te2) and 39% on Zn (28% on Zn2). Under 40 cm⁻¹ the fit can be off by tens of cm⁻¹, and can hide a weak instability.", "A separate calculation of its harmonic spectrum, by frozen waves, found no imaginary mode at its own wavevectors."]}, "run_times": {"this_property": ["Drawing of randomly displaced supercells: 2 s on 4 vCPUs (AMD EPYC).", "r²SCAN+rVV10 single point, 142 runs: from 8 s (32 atoms, 2×2×2 k-mesh) to 30 s (40 atoms, 3×3×3 k-mesh) on 16 vCPUs (AMD EPYC), summing to 30 min.", "r²SCAN+rVV10 single point, 40 runs (24 atoms): from 16 s (2×2×2 k-mesh) to 33 s (12 k-points) on 4 vCPUs, summing to 15 min.", "r²SCAN DFPT permittivity and Born charges with their ground state (8 atoms, 80 k-points, 480-point k-mesh for the density and further k-points of its own for the field's response): 91 s on 16 vCPUs (AMD EPYC).", "phono3py and FourPhonon, phonon Boltzmann transport with three-phonon scattering and randomly sampled four-phonon processes, after a fit of force constants to given forces (8 atoms, 1,350 three-phonon q-points): 6.9 min on 16 vCPUs (AMD EPYC).", "Together these used 11 vCPU-hours."]}}